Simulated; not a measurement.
{"formula": "Rb2LaCeTe4", "space_group": "P2/m", "property": "Bader charges", "method": {"name": "r²SCAN+rVV10, with Bader's analysis of the density", "program": "our DFT code", "known_error": "In our tests on over 100 crystals, our DFT code's and VASP's mean charges of an element differed by 0.01 e in the median, and by about 0.3 e at most, in perchlorates, where our DFT code's match a calculation with all the electrons."}, "notes": ["A Bader charge is not an oxidation state: in a salt it's usually smaller, and in an alloy it also counts how the atoms share the space.", "Our own script averages the atoms' charges, and gives any maximum of the density on a bond between two like atoms of a non-metal or metalloid to those atoms.", "The values leave out spin–orbit coupling.", "The remaining notes are on the crystal's structure and ground state.", "r²SCAN leaves the 4f electron of trivalent Ce at the Fermi level, which can make an insulator a metal. A partly filled 4f shell has several states in r²SCAN, and a calculation can end in one that is up to 0.1 eV per atom above the lowest.", "r²SCAN+rVV10 can choose the wrong magnetic order, or give one to a crystal that really has none."], "caution": "The crystal's structure or ground state is in some doubt; see the notes after the results.", "structure": {"cell": {"a": 8.127, "b": 4.692, "c": 8.837, "beta": 107.84}, "sites": [["Rb", "1a", 0, 0, 0], ["Rb", "1e", 0.5, 0.5, 0], ["La", "1f", 0, 0.5, 0.5], ["Ce", "1g", 0.5, 0, 0.5], ["Te", "2m", 0.2386, 0, 0.7096], ["Te", "2n", 0.2659, 0.5, 0.2915]], "relaxed_in": "r²SCAN+rVV10", "starting_structure": "a calculated one from the Alexandria database"}, "values": {"mean_charges_e": {"Rb": 0.78, "La": 1.77, "Ce": 1.73, "Te": -1.26}, "mean_basin_volumes_Å3": {"Rb": 30.2, "La": 23.9, "Ce": 23.3, "Te": 53.3}}, "ground_state": {"method": "r²SCAN+rVV10", "program": "our DFT code", "energy_above_hull_meV_per_atom": 0, "magnetic_order": "antiferromagnetic"}, "notes_on_the_results": {"notes": ["The remaining notes are on the crystal's structure and ground state.", "Beside the open 4f shell of trivalent Ce, the gap in r²SCAN+rVV10 usually opens at the 4f levels, and one of this size was typically a third of HSE06's in our tests."]}, "run_times": {"this_property": ["Our DFT code, r²SCAN+rVV10 single point with Bader charges (16 atoms, 60 k-points, spin-polarised): 61 s on 16 vCPUs (Intel Xeon)."]}}